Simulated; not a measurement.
{"formula": "Ni3CuO", "space_group": "Pm-3m", "property": "magnetic moments under pressure", "method": {"name": "r²SCAN, from cells of slightly less and more volume with the shape and atoms relaxed, at 0 K", "program": "dft", "known_error": "In our tests of r²SCAN on three strongly magnetic metals, the net moment's fall with pressure was within 12% of the measured one in two of them, but three times too small in YFe₂, and in 29 crystals whose d ln m/d ln V was 1 or more, another meta-GGA found no magnetic order in half, and typically differed by a factor of two in the rest."}, "caution": "The crystal's structure or ground state is in some doubt; see the notes after the results.", "structure": {"cell": {"a": 3.744}, "sites": [["Ni", "3c", 0, 0.5, 0.5], ["Cu", "1a", 0, 0, 0], ["O", "1b", 0.5, 0.5, 0.5]], "relaxed_in": "r²SCAN", "starting_structure": "a calculated one from the Alexandria database"}, "values": {"log_moment_slope_with_log_volume": 6.06, "hydrostatic_bulk_modulus_GPa": 174}, "ground_state": {"method": "r²SCAN", "program": "dft", "energy_above_hull_meV_per_atom": 313, "magnetic_order": "antiferromagnetic"}, "notes_on_the_results": {"notes": ["With 2% less and more volume (steps of 0.02 in ln V), and the shape and atoms relaxed, in the same magnetic order, the pressure changes by +3.69 and −3.28 GPa, which is a bulk modulus of 174 GPa.", "The integral of the spin density's size, which is 0.26 μB per atom, changes by −11.80% when squeezed and by +12.43% when stretched, so d ln m/d ln V is 6.06.", "The remaining notes are on the crystal's structure and ground state.", "DFT often gives a metal weak moments that the real one lacks, so this one's may not be real.", "In its magnetic order, a distortion strains the crystal by up to 2.0%, which is averaged out in the structure that is given."]}, "run_times": {"this_property": ["r²SCAN relaxation in a fixed cell, 5 runs (10 atoms, 1,024 k-points, spin-polarised, 1 step): 11 to 17 s each on 16 vCPUs (AMD EPYC), summing to 67 s."]}}